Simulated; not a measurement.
{"formula": "CaTi2O4", "space_group": "Cmcm", "property": "a calculation that gave no result", "of": {"calculation": "a search for hops in a learned potential", "settings": {"ion": "O", "by": "interstitial"}}, "method": {"name": "a search for hops in a learned potential, for the crystal as relaxed in r²SCAN+U (U = 1.4 eV on Ti)", "program": "UPET 0.3.1, and the DFT code"}, "notes": ["The remaining notes are on the crystal's structure and ground state.", "r²SCAN+U can choose the wrong magnetic order, or give one to a crystal that really has none.", "A U can give moments to a compound with one d electron that really has none, as it does the metal SrVO₃, and VO₂, whose ions really pair."], "caution": "The crystal's structure or ground state is in some doubt; see the notes after the results.", "structure": {"cell": {"a": 3.094, "b": 10.025, "c": 9.986}, "sites": [["Ca", "4c", 0, 0.1142, 0.25], ["Ti", "8f", 0, 0.368, 0.0678], ["O", "4a", 0, 0, 0], ["O", "4c", 0, 0.4408, 0.25], ["O", "8f", 0, 0.2722, 0.6072]], "relaxed_in": "r²SCAN+U (U = 1.4 eV on Ti)", "starting_structure": "a measured one from the Crystallography Open Database"}, "ground_state": {"method": "r²SCAN+U", "program": "dft", "energy_above_hull_meV_per_atom": 0, "magnetic_order": "antiferromagnetic"}, "notes_on_the_results": {"notes": ["No barrier is given for interstitial O in all three directions, since the search in the learned potential failed to reach the saddle of a hop that may decide the barrier. So DFT had no sound path to calculate. The search ran in the learned potential PET-OMat, in a supercell of 84 atoms that repeats every 9.2 Å, with the crystal's lattice held. The interstitial and its saddles were then relaxed again in a cell of 252 atoms (13.6 Å), whose energies are given. The potential has no notion of charge. The interstitial can rest in several forms. Form A is at (0.50, 0.05, 0.11), with 2 Ti at 1.89 Å and 2 Ca at 2.20 Å. Form B, which is 0.51 eV higher, is at (0.50, 0.64, 0.09), with 3 Ti at 1.98 Å and 1 Ca at 2.13 Å. Energies are counted from the interstitial's lowest form. The interstitial's lowest hops are one from form A to form A, in which 2 atoms move together, by 1.99 and 1.99 Å, with its saddle at 0.55 eV; one from form A to form A, in which 2 atoms move together, by 2.01 and 1.99 Å, at 0.83 eV; one from form A to form A, in which 2 atoms move together, by 1.75 and 1.75 Å, at 0.86 eV; one from form A to form B, of 1.78 Å, at 0.91 eV in the smaller cell; one from form B to form B, in which 2 atoms move together, by 1.63 and 1.63 Å, at 0.94 eV. A saddle that is given only for the smaller cell couldn't be followed into the larger. Of 35 candidate hops, 16 were followed to a saddle, and 3 of those proved to be several hops in a row. As the potential relaxes them, without DFT, the hops that it followed to a saddle cross the crystal in all three directions at 1.23 eV, which is at best an upper limit. That figure doesn't count as a value. Halfway along, and roughly relaxed by the potential in the smaller cell, 2 hops whose saddles weren't reached lie at 0.40 eV (though its saddle is probably over 0.49) and 0.57 eV. The search broke down there, so that is no result. Their bands had their highest images at 24.45 eV and 22.59 eV when given up, which is no result either. Every barrier, place, length and energy here, but the perfect crystal's, comes from structures that the learned potential relaxed and DFT didn't. Fixed settings of the search for hops, unless a run says otherwise: BFGS relaxes the defect's forms to 0.015 eV/Å or for 150 steps, whichever comes first. A band starts with 5 to 9 images between its ends, and has springs of 1 eV/Å² and the improved tangent. FIRE moves it to 0.3 eV/Å or for 25 steps, and then, with its top image climbing and looser limits for the others, to 0.04 eV/Å or for 80 steps. A band that passes a resting place is split there. A top image that hasn't settled is then moved on its own, by BFGS. A hop is given up if its ends relax to other places, if over 0.12 eV/Å is left on its top image, or if an atom jumps over 2.2 Å between images. In a larger cell BFGS relaxes each form and saddle to 0.01 eV/Å or for 110 steps, with a saddle kept from moving along its band. Any band still running 120 minutes into the search is stopped, and so is any relaxation at 180 minutes. In the supercell the potential has 0.56 eV for the saddle that limits its own easiest path, and on the same structures, with no atom moved, a second potential, MACE-MPA-0, has 0.30 eV.", "The remaining notes are on the crystal's structure and ground state.", "Only estimates put some other structures of this formula higher, so one may still be lower. They rest on stored DFT results in the DFT code's r²SCAN+U+rVV10, shifted by a fit to the scale of the DFT code's r²SCAN+U. Only the shift depends on structures that a learned potential relaxed.", "The lowest calculated mixture of competing phases rests on the fitted energy of Ti, with which that metal's compounds are usually off by 0.1 eV for each of its atoms, and seldom by over 0.3. Alloys and other metal-rich compounds of Ti are left out in r²SCAN+U, and one of them might lower the mixture."]}, "run_times": {"this_calculation": ["The learned potential PET-OMat, relaxations and nudged elastic bands for an interstitial's hops (85 atoms, at least 16 paths, minima and saddles relaxed again with 253 atoms): 71 min on 16 vCPUs (Intel Xeon)."]}}